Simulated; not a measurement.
{"formula": "Li2CaGeBr6", "space_group": "C2/c", "property": "electric field gradients and quadrupole couplings", "method": {"name": "r²SCAN+rVV10", "program": "dft", "known_error": "In our tests on 74 crystals, 83 quadrupole couplings of various elements lay typically 10% from the measured ones, and within 25% four times in five, though small ones can be far off."}, "notes": ["The gradients are for atoms at rest. Vzz is the tensor's principal value of largest size. A coupling is the size of eQVzz/h, for the isotope's tabulated quadrupole moment Q (Stone, IAEA, INDC(NDS)-0833, 2021). A site's number counts its element's sites in the structure's order.", "The remaining notes are on the crystal's structure and ground state.", "The gap of a halide in r²SCAN+rVV10 is typically 25 to 35% too narrow, by our tests."], "caution": "Some of these results are doubtful; see the notes after them.", "structure": {"cell": {"a": 12.943, "b": 12.384, "c": 7.241, "beta": 100.06}, "sites": [["Li", "8f", 0.1735, 0.0888, 0.3179], ["Ca", "4e", 0, 0.4078, 0.25], ["Ge", "4e", 0, 0.775, 0.25], ["Br", "8f", 0.1233, 0.2468, 0.1097], ["Br", "8f", 0.1248, 0.4196, 0.6203], ["Br", "8f", 0.1254, 0.084, 0.6398]], "relaxed_in": "r²SCAN+rVV10", "starting_structure": "a calculated one from the Alexandria database"}, "values": {"sites": {"Li": {"Vzz_1e21_V_per_m2": -0.037, "asymmetry": 0.76, "isotope": "7Li", "quadrupole_coupling_size_MHz": 0.036, "highest_NQR_line_MHz": 0.02}, "Ca": {"Vzz_1e21_V_per_m2": 0.47, "asymmetry": 0.06, "isotope": "43Ca", "quadrupole_coupling_size_MHz": 0.466, "highest_NQR_line_MHz": 0.1}, "Ge": {"Vzz_1e21_V_per_m2": -1.65, "asymmetry": 0.84, "isotope": "73Ge", "quadrupole_coupling_size_MHz": 7.84, "highest_NQR_line_MHz": 1.23}, "Br1": {"Vzz_1e21_V_per_m2": 13.4, "asymmetry": 0.89, "Vzz_axis": "at 52° to its shortest bond (to Li)", "isotope": "79Br", "quadrupole_coupling_size_MHz": 99.9, "highest_NQR_line_MHz": 56.2}, "Br2": {"Vzz_1e21_V_per_m2": 2.98, "asymmetry": 0.6, "Vzz_axis": "towards a neighbouring Li", "isotope": "79Br", "quadrupole_coupling_size_MHz": 22.2, "highest_NQR_line_MHz": 11.8}, "Br3": {"Vzz_1e21_V_per_m2": 23.8, "asymmetry": 0.62, "Vzz_axis": "towards a neighbouring Ge", "isotope": "79Br", "quadrupole_coupling_size_MHz": 177, "highest_NQR_line_MHz": 94.2}}}, "ground_state": {"method": "r²SCAN+rVV10", "program": "dft", "energy_above_hull_meV_per_atom": 28, "magnetic_order": "none"}, "notes_on_the_results": {"notes": ["By Löwdin's projections, Br1's p orbital along the axis of Vzz holds 1.74 electrons, and the two across it 1.88 each on average; Br2's p orbital along the axis of Vzz holds 1.84 electrons, and the two across it 1.84 each on average; Br3's p orbital along the axis of Vzz holds 1.65 electrons, and the two across it 1.93 each on average. These counts move charge from anions to cations, so they compare only between sites with like neighbours, and to about 0.03 electron. In our tests such counts followed large changes of a gradient, but not always those of about 10%.", "Where the asymmetry is near 1, Vzz's sign and axis say little."]}, "run_times": {"this_property": ["r²SCAN+rVV10 single point with electric field gradients (20 atoms, 75 k-points): 6 s on 16 vCPUs (AMD EPYC).", "r²SCAN+rVV10 single point (20 atoms, 75 k-points): 9 s on 16 vCPUs (AMD EPYC).", "Together these used 4.0 vCPU-minutes."]}}